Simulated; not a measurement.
{"formula": "In", "space_group": "I4/mmm", "property": "the elastic constants, and the bulk, shear and Young's moduli", "method": {"name": "small strains, starting from the crystal as relaxed in vdW-DF-cx", "program": "VASP 6.6.1", "run_in": "vdW-DF-cx", "as_run": ["VASP strained the relaxed crystal, in vdW-DF-cx."], "in_general": "The cell is strained slightly along each independent direction, its atoms are relaxed, and the elastic constants are read from the stresses, in the ground state's own method and magnetic order. The moduli are Hill's means for a dense polycrystal at 0 K. They say how a perfect crystal gives at first, and nothing of when it yields or breaks. Our DFT code, VASP or ABINIT gives the forces and stresses, and our own scripts fit the constants to them. Outside our DFT code they also relax the atoms, and they correct VASP's stress for its cutoff."}, "notes": ["VASP strained the relaxed crystal, in vdW-DF-cx."], "structure": {"cell": {"a": 3.199, "c": 5.045}, "sites": [["In", "2a", 0, 0, 0]], "relaxed_in": "vdW-DF-cx", "starting_structure": "a measured one from the Crystallography Open Database"}, "values": {"bulk_modulus_in_GPa": 43, "shear_modulus_in_GPa": 9, "Young's_modulus_in_GPa": 24}, "notes_on_the_results": {"notes": ["Elastic constants in GPa (atoms relaxed under strains of about 2%, x along a and y in the plane of a and b): C₁₁ = 66.4, C₁₂ = 26.4, C₁₃ = 38.7, C₃₃ = 50.9, C₄₄ = 6.9, C₆₆ = 6.5.", "A polycrystal, by Hill's mean: bulk modulus 43.5 GPa, shear modulus 8.5 GPa, Young's modulus 24.0 GPa, Poisson's ratio 0.41."]}, "run_times": {"this_calculation": ["The learned potential PET-OMat, finite-difference Hessian to precondition DFT's relaxation, 4 runs (1 atom): 1 s each on 4 vCPUs (AMD EPYC), summing to 4 s.", "VASP, vdW-DF-cx relaxation in a fixed cell for the elastic constants, 4 runs (1 atom, 26×26×26 k-mesh, 1 step): 93 s to 3.3 min each on 16 vCPUs, summing to 9.3 min.", "Together these used 2.5 vCPU-hours."]}}